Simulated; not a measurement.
{"formula": "La3Mg7Ag4", "space_group": "C2/m", "property": "relaxed structure and formation energy", "method": {"name": "r²SCAN", "program": "dft", "known_error": "On alloys and other crystals with few anions or none in our tests, it missed measured formation enthalpies by 0.05 eV per atom and volumes by 1.5% on average. Its competing phases and elements may have used any of our builds. Put on one zero, their energies agreed within 0.13 meV per atom in nine of ten, but about one magnetic run in fifty ended in another state."}, "notes": ["A learned potential took the relaxation's first steps, and DFT finished it. No distortion of lower symmetry was looked for, except any that an order of spins or orbitals brings, so the crystal may be unstable against one.", "The hull is built from a list of measured and predicted phases of these elements, in the same method. Most of those were relaxed by a learned potential and then loosely by DFT, which in a few left the potential's cell as it was.", "In our tests the cohesive energies of 22 transition metals missed by 0.4 eV per atom on average, and a compound carries its elements' errors in proportion.", "The states at the Fermi level are averaged over about 0.1 eV.", "A label such as La1 counts that element's sites, in the structure's order.", "The formation energy is relative to double hcp La, hcp Mg and fcc Ag.", "Our list of phases has no other structure of this formula, so none was compared."], "structure": {"cell": {"a": 16.678, "b": 4.782, "c": 10.24, "beta": 123.24}, "sites": [["La", "2a", 0, 0, 0], ["La", "4i", 0.3041, 0, 0.2942], ["Mg", "2c", 0, 0, 0.5], ["Mg", "4i", 0.1582, 0, 0.4272], ["Mg", "4i", 0.323, 0, 0.9826], ["Mg", "4i", 0.4909, 0, 0.6948], ["Ag", "4i", 0.1166, 0, 0.8328], ["Ag", "4i", 0.3372, 0, 0.723]], "relaxed_in": "r²SCAN", "before_relaxation": {"source": "a calculated one from the Alexandria database", "space_group": "C2/m", "cell": {"a": 17.159, "b": 4.611, "c": 10.458, "beta": 123.28}, "sites": [["La", "2a", 0, 0, 0], ["La", "4i", 0.306, 0, 0.2992], ["Mg", "2c", 0, 0, 0.5], ["Mg", "4i", 0.1596, 0, 0.429], ["Mg", "4i", 0.3218, 0, 0.982], ["Mg", "4i", 0.4919, 0, 0.6982], ["Ag", "4i", 0.1177, 0, 0.8319], ["Ag", "4i", 0.3403, 0, 0.729]]}}, "values": {"formation_energy_eV_per_atom": -0.209, "energy_above_hull_meV_per_atom": 26, "cohesive_energy_eV_per_atom": 2.73, "band_gap_eV": 0.0, "states_at_fermi_level_per_eV_per_atom": 0.71, "unenhanced_sommerfeld_coefficient_mJ_per_K2_per_mol_of_atoms": 1.67, "density_g_per_cm3": 4.95, "volume_Å3_per_atom": 24.4, "magnetic_order": "none", "dimensions_of_bonding": 3, "is_polar": false, "nearest_neighbours_Å": {"Mg–Ag": 2.73, "La–Ag": 3.22}, "neighbours": {"La1": "6 Ag (2 at 3.22 and 4 at 3.56 Å) and 10 Mg (2 at 3.67, 4 at 3.73 and 4 at 3.87 Å)", "La2": "4 Ag (2 at 3.29 and 2 at 3.32 Å) and 10 Mg at 3.36 to 3.64 Å", "Mg1": "2 Ag at 2.85 Å, 6 Mg (2 at 3.11 and 4 at 3.17 Å) and 4 La at 3.64 Å [cuboctahedron]", "Mg2": "3 Ag (1 at 2.86 and 2 at 2.87 Å), 5 Mg (1 at 3.11, 2 at 3.17 and 2 at 3.51 Å) and 4 La (1 at 3.38, 2 at 3.51 and 1 at 3.67 Å)", "Mg3": "4 Ag (1 at 2.80, 2 at 2.87 and 1 at 2.90 Å), 1 Mg at 3.05 Å and 5 La (1 at 3.37, 2 at 3.41 and 2 at 3.73 Å) [2 more Mg at 3.57 Å]", "Mg4": "3 Ag (1 at 2.73 and 2 at 2.98 Å), 5 Mg (1 at 3.05 and 4 at 3.17 Å) and 4 La (1 at 3.36, 1 at 3.54 and 2 at 3.87 Å)", "Ag1": "6 Mg at 2.85 to 2.98 Å and 3 La (1 at 3.22 and 2 at 3.32 Å)", "Ag2": "5 Mg at 2.73 to 2.87 Å and 4 La (2 at 3.29 and 2 at 3.56 Å)"}, "lowest_mixture_of_other_formulas": [{"formula": "LaMg2Ag", "space_group": "Cmcm", "share_of_atoms": 0.571, "formation_energy_eV_per_atom": -0.238, "structure_is_from": "OQMD"}, {"formula": "LaMg3Ag2", "space_group": "P6/mmm", "share_of_atoms": 0.429, "formation_energy_eV_per_atom": -0.231, "structure_is_from": "Alexandria"}], "energy_above_that_mixture_meV_per_atom": 26}, "notes_on_the_results": {"notes": ["The relaxed crystal is itself among the listed phases, one from Alexandria.", "No lower state came from starting with parallel or opposed spins."]}, "run_times": {"relaxation_and_ground_state": ["The learned potential PET-MAD, first guess at the structure, which DFT may not use (14 atoms): 13 s on 4 vCPUs (AMD EPYC).", "r²SCAN single point, 2 runs (14 atoms): 18 s (108 k-points, light settings) and 36 s (36 k-points, spin-polarised) on 4 vCPUs (AMD EPYC).", "r²SCAN single point, 13 runs: from 8 s (14 atoms, 144 k-points, light settings) to 52 s (28 atoms, 72 k-points, spin-polarised, light settings) on 16 vCPUs (AMD EPYC), summing to 4.7 min.", "r²SCAN relaxation (14 atoms, 135 k-points, 6 steps): 17 s on 16 vCPUs (AMD EPYC).", "r²SCAN single point with band energies (14 atoms, 135 k-points, bands at 218 k-points): 28 s on 16 vCPUs (AMD EPYC).", "Together these used 92 vCPU-minutes."]}}